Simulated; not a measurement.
{"formula": "CoPO4", "space_group": "I-4", "property": "electric field gradients and quadrupole couplings", "method": {"name": "r²SCAN+U (U = 2.3 eV on Co)", "program": "dft", "known_error": "In our tests on 74 crystals, none a known magnet or with a U, 83 quadrupole couplings lay typically 10% from the measured ones, but small ones can be far off, and in four salts with nearly degenerate d orbitals Fe's Mössbauer splittings were mostly 1.6 to 3 times too large."}, "notes": ["The gradients are for atoms at rest. Vzz is the tensor's principal value of largest size. A coupling is the size of eQVzz/h, for the isotope's tabulated quadrupole moment Q (Stone, IAEA, INDC(NDS)-0833, 2021).", "The gradients are those of the magnetic state, whose order, uneven filling of the orbitals or slight distortion can give a site a gradient or an asymmetry that the structure's symmetry forbids. Where it makes a site's atoms differ, the largest is given. An NQR line leaves out the hyperfine field of that order, which would split it.", "The remaining notes are on the crystal's structure and ground state.", "In our tests on oxides, the gap in r²SCAN with a U missed measured ones by 0.5 eV on average, and was about as often too wide as too narrow.", "r²SCAN+U can choose the wrong magnetic order, or give one to a crystal that really has none."], "caution": "The crystal's structure or ground state is in some doubt; see the notes after the results.", "structure": {"cell": {"a": 4.818, "c": 7.911}, "sites": [["Co", "2a", 0, 0, 0], ["P", "2c", 0, 0.5, 0.25], ["O", "8g", 0.1359, 0.2743, 0.1404]], "relaxed_in": "r²SCAN+U (U = 2.3 eV on Co)", "starting_structure": "a calculated one from the Open Quantum Materials Database"}, "values": {"sites": {"Co": {"Vzz_1e21_V_per_m2": 18.2, "asymmetry": 0.0, "Vzz_axis": "along c", "isotope": "59Co", "quadrupole_coupling_size_MHz": 184, "highest_NQR_line_MHz": 39.5}, "P": {"Vzz_1e21_V_per_m2": -0.31, "asymmetry": 0.0}, "O": {"Vzz_1e21_V_per_m2": 9.15, "asymmetry": 0.2, "isotope": "17O", "quadrupole_coupling_size_MHz": 5.67, "highest_NQR_line_MHz": 1.69}}}, "ground_state": {"method": "r²SCAN+U", "program": "dft", "energy_above_hull_meV_per_atom": 63, "magnetic_order": "antiferromagnetic"}, "notes_on_the_results": {"notes": ["By Löwdin's projections, Co's d orbitals hold 6.87 electrons, and dxy + dx²−y² − (dxz + dyz)/2 − dz² is +0.66, with z along the axis of Vzz. These counts move charge from anions to cations, so they compare only between sites with like neighbours, and to about 0.03 electron. A positive imbalance makes Vzz more positive, but uneven p orbitals, which aren't counted, often outweigh it.", "The remaining notes are on the crystal's structure and ground state.", "Another structure of this formula, one from the Materials Project in space group Cmcm, lies 48 meV per atom below the crystal.", "Another structure of this formula, one from the Materials Project in space group Pnma, lies 41 meV per atom below the crystal.", "The electrons with a U may settle in several states, and this is the lowest that a search found in this cell."]}, "run_times": {"this_property": ["r²SCAN+U single point with electric field gradients (12 atoms, 216 k-points, spin-polarised): 51 s on 4 vCPUs (Intel Xeon).", "r²SCAN+U single point (12 atoms, 216 k-points, spin-polarised): 61 s on 4 vCPUs (Intel Xeon).", "Together these used 7.5 vCPU-minutes."]}}